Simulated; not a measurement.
{"formula": "MnP5O15", "space_group": "P2_1/m", "property": "magnetic ground state among collinear orders", "method": {"name": "r²SCAN+U+rVV10 (U = 1.7 eV on Mn)", "program": "dft", "known_error": "On oxides and halides with a U in our tests, it told rightly whether a magnet has a net moment or is an antiferromagnet in 158 of 184, missed measured ordered moments by 0.3 μB on average, and gave an order to 10 of 11 that really have none. Its competing phases and elements may have used any of our builds. Put on one zero, their energies agreed within 0.13 meV per atom in nine of ten, but about one magnetic run in fifty ended in another state."}, "notes": ["The moments are spins alone, and a site's is that within a sphere whose radius is about 0.4 of its atom's shortest bond.", "A label such as O1 counts that element's sites, in the structure's order.", "In our tests on oxides, the gap in r²SCAN with a U missed measured ones by 0.5 eV on average, and was about as often too wide as too narrow."], "caution": "Some of these results are doubtful; see the notes after them.", "values": {"magnetic_order": "ferromagnetic", "kind_of_order_is_decided_in_this_method": false, "net_moment_μB_per_formula_unit": 4.0, "magnetisation_T": 0.17, "site_moments_μB": {"Mn": 2.53, "O1": 0.34, "O3": 0.39}, "list_of_orders": [{"order": "spins opposed in none of the Mn–Mn pairs at 4.93 Å, none at 6.65 Å and all at 8.73 Å", "energy_meV_per_magnetic_atom": -0.2}, {"order": "parallel spins", "energy_meV_per_magnetic_atom": 0}, {"order": "spins opposed in none of the Mn–Mn pairs at 4.93 Å, all at 6.65 Å and none at 8.73 Å", "energy_meV_per_magnetic_atom": 0.3}, {"order": "spins opposed in all of the Mn–Mn pairs at 4.93 Å, none at 6.65 Å and none at 8.73 Å", "energy_meV_per_magnetic_atom": 4.4}]}, "structure": {"cell": {"a": 4.934, "b": 13.309, "c": 8.734, "beta": 102.53}, "sites": [["Mn", "2a", 0, 0, 0], ["P", "2e", 0.0255, 0.25, 0.4915], ["P", "4f", 0.1521, 0.0705, 0.682], ["P", "4f", 0.5007, 0.1398, 0.9794], ["O", "2e", 0.3158, 0.25, 0.465], ["O", "2e", 0.4463, 0.25, 0.0329], ["O", "2e", 0.8376, 0.25, 0.3312], ["O", "4f", -0.0229, 0.0263, 0.7898], ["O", "4f", 0.038, 0.6599, 0.4034], ["O", "4f", 0.1899, 0.623, -0.0193], ["O", "4f", 0.2837, 0.0064, 0.5859], ["O", "4f", 0.3388, 0.0697, 0.062], ["O", "4f", 0.3891, 0.1397, 0.799]], "relaxed_in": "r²SCAN+U+rVV10 (U = 1.7 eV on Mn)", "starting_structure": "a calculated one from the Alexandria database"}, "ground_state": {"method": "r²SCAN+U+rVV10", "program": "dft", "energy_above_hull_meV_per_atom": 107}, "notes_on_the_results": {"notes": ["By their coarse meshes of k-points, the list's energies can be several meV off.", "The crystal's relaxation moved far from the starting structure.", "The magnetic order is undecided, since the lowest states are too close to rank with confidence. One of them has opposed spins and no net moment, and the values are for another.", "No state is clearly lower than this one, of those found from 18 collinear starts. The list's distances and energies, per Mn, are from rougher runs with fewer k-points, on the structure relaxed from parallel spins. With the full k-points, and relaxed only where that promised a gain, the best other state lies 0.2 meV per Mn lower. That is so slight that parallel spins are shown by convention. The list leaves out further states, from +4.4 up."]}}